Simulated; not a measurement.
{"material": "amorphous SiO₂/largely crystalline HfO₂ with an oxide layer of 75% Dy and 25% La", "family": "dipole layers between amorphous silica and largely crystalline hafnia", "design": {"dopant": "La", "codopant": "Dy", "share": 75}, "added_cations_1e14_per_cm2": {"Dy": 5.44, "La": 1.81}, "method": "Learned potentials made this structure. NEP89 quenched the two films, and PET-MAD relaxed them, and then, with every mass set to 25 u, melted the middle of the stack at 5000 K, held it at 3200 K for 4.5 ps, cooled it to 1400 K in 9 ps and then to 100 K, and relaxed it. r²SCAN in our DFT code at 500 eV (PAW, Γ point, dipole correction) then relaxed it for up to 12 steps, towards 0.12 eV/Å. Atoms tagged 0 stayed where the potentials put them, and those tagged 2 moved as one body. The undoped stacks' and crystalline oxides' values were calculated beforehand in our DFT code, with the same PAW files. A threshold shift is the vacuum step of a blank, which is the same stack with a layer of HfO₂, less this stack's. The learned potential is poor for open 4f shells, so it melted Y in place of Dy, and only the DFT relaxation tells the two apart. There Dy is trivalent, with its 4f electrons held in the core, so their levels are left out of the gap.", "check_against_measurements": "This method missed its check: for six elements, differences between mean shifts were 0.32 V off, where 0.25 was allowed and predicting no change gives 0.44. That supports a large change's direction, and not its size. The other quantities are unchecked. Measured with Dy alone, in other stacks: about −0.25 V from a 1 nm cap, of which an unknown share reached the interface (Van Elshocht et al., Journal of Vacuum Science and Technology B 27, 209, 2009).", "limits": "There is no silicon channel, gate metal or fixed charge, and the layer was put at the interface by hand. The potentials have no explicit long-range electrostatics. PET-MAD's energies favour large dipoles more than r²SCAN's do, so it probably exaggerates differences between layers. The slab's free faces can set its gap. The melt's height is fixed by an assumed volume for each oxide, which the added thickness mostly repeats.", "note": "This is one small glass. Its step scatters from glass to glass by 0.6 to 1.2 V, depending on the layer, so only the mean of many is a prediction. A state's shares are as our DFT code divides it among the atoms, and another division would give other shares.", "caution": "Some of these results are doubtful; see the notes after them.", "zero_of_the_shifts": "The blank only adds HfO₂ to HfO₂, which should shift nothing, yet its vacuum step lies 0.26 ± 0.05 V from that of the stack with no layer, for an unknown cause. So the zero of these shifts is unsure by about that much, and those from the blank were mostly more negative than the measured ones.", "threshold_shift_of_all_cells_V": {"mean": -0.403, "standard_error": 0.076, "cells": 128, "mean_from_the_stack_with_no_layer": -0.138}, "r2SCAN": {"vacuum_step_hafnia_less_silica_eV": -1.068, "slab_gap_eV": 3.962, "highest_filled_state_shares": {"O": 0.96, "Si": 0.01, "Hf": 0.02, "Dy": 0.01, "La": 0.0}, "lowest_empty_state_shares": {"O": 0.39, "Si": 0.0, "Hf": 0.61, "Dy": 0.0, "La": 0.0}, "threshold_shift_V": -0.297, "largest_force_left_eV_per_angstrom": 0.071, "dopants": {"Dy": {"effective_coordination_number": 5.93, "oxygen_bond_angstrom": 2.285, "share_of_its_oxygens_on_Si": 0.36, "share_of_its_oxygens_on_Hf": 0.73}, "La": {"effective_coordination_number": 4.99, "oxygen_bond_angstrom": 2.392, "share_of_its_oxygens_on_Si": 0.73, "share_of_its_oxygens_on_Hf": 0.36}}, "Si_O_Si_bridges": 40, "oxygens_on_one_Si": 16, "O_O_bonds": 0}, "structure_from_the_learned_potentials": {"cell_angstrom": [10.5, 10.5, 30.0], "elements": "O O O O O Si Si O Si Si Si Si O O O O O O Si O O O Si O Si Si O Si Si O O O O O O Si O O O O Si O O O O Si Si Si O O O Si Si Si O O O O O O O Si O O O Si O O Si Si O O Hf O O O Hf Hf O O O O Hf O O Hf O O Hf O Hf O O O Hf O O O O O Hf Hf O O O O O O O Hf O O O O O O O Hf Hf Hf Hf O O O O O Hf O O Hf Hf O O Hf Hf O O Hf Hf O Hf Hf O O O Dy O Dy O O O O Dy O Dy O O La La O Dy O O Dy", "tags": "00011101110100101100001110110011101000110001010010101100001001111000111112211211212111211122221112222112222221121112112221112222221211211211122111111111111111111111", "positions_angstrom": [[0.65, 7.372, 8.951], [7.923, 1.244, 9.18], [8.606, 9.774, 6.167], [6.382, 3.044, 16.916], [2.913, 10.338, 11.226], [7.888, 6.816, 10.343], [7.054, 9.508, 6.609], [6.74, 7.113, 11.447], [7.865, 2.832, 9.53], [5.207, 7.579, 11.856], [3.577, 5.791, 7.542], [0.114, 8.127, 15.464], [9.646, 9.429, 8.474], [1.666, 3.479, 5.615], [8.974, 8.019, 10.482], [0.365, 2.667, 7.713], [0.118, 4.128, 12.232], [4.413, 6.904, 10.573], [6.63, 6.561, 7.345], [2.725, 1.775, 7.236], [2.504, 6.864, 6.942], [7.392, 6.573, 8.789], [0.954, 2.78, 12.843], [0.9, 1.519, 11.725], [5.264, 3.046, 11.381], [6.426, 0.661, 8.917], [5.312, 0.207, 9.937], [9.025, 4.297, 11.795], [10.016, 9.482, 6.906], [9.395, 3.806, 5.842], [8.854, 3.046, 10.77], [8.867, 5.596, 10.811], [5.106, 9.208, 11.95], [0.58, 0.2, 6.723], [7.17, 0.305, 15.09], [1.262, 1.297, 7.726], [8.175, 3.65, 8.155], [7.003, 2.709, 5.916], [6.365, 3.033, 10.173], [5.675, 3.618, 12.798], [0.353, 3.848, 6.566], [1.536, 0.612, 9.154], [5.041, 6.431, 7.633], [4.171, 4.144, 10.855], [3.737, 4.37, 6.796], [6.399, 9.326, 15.21], [5.783, 1.675, 6.225], [3.136, 2.977, 6.231], [8.104, 4.523, 13.052], [4.432, 2.27, 5.498], [2.425, 3.188, 13.232], [7.929, 3.869, 6.568], [3.461, 5.58, 10.476], [1.446, 0.319, 10.761], [6.676, 9.743, 8.182], [6.801, 7.912, 6.44], [5.627, 1.62, 7.859], [6.175, 0.134, 5.783], [4.538, 6.997, 13.212], [0.434, 5.36, 7.183], [0.163, 8.031, 6.49], [10.25, 8.559, 9.667], [0.557, 9.418, 10.804], [4.745, 1.56, 11.868], [7.074, 8.093, 14.452], [0.928, 6.899, 7.396], [2.892, 5.455, 8.973], [7.207, 5.324, 6.458], [4.505, 0.06, 11.296], [9.962, 3.01, 15.61], [2.397, 5.743, 11.648], [0.054, 2.45, 14.18], [8.496, 10.395, 16.76], [1.625, 0.119, 22.489], [10.369, 8.224, 24.5], [7.012, 9.238, 20.354], [5.29, 4.954, 17.052], [3.372, 1.535, 22.973], [9.788, 9.476, 15.654], [9.03, 9.161, 18.37], [6.874, 0.166, 24.444], [1.531, 1.402, 18.79], [10.37, 6.784, 22.976], [8.886, 6.604, 18.875], [5.553, 4.77, 15.051], [6.779, 2.436, 18.775], [5.121, 7.898, 22.686], [4.732, 8.932, 19.233], [8.621, 10.386, 20.322], [3.8, 6.612, 16.478], [5.122, 9.372, 24.074], [8.632, 5.37, 22.49], [3.371, 0.166, 24.446], [8.618, 7.896, 22.688], [1.46, 0.114, 20.339], [3.375, 0.921, 20.778], [6.875, 6.165, 20.731], [6.868, 8.224, 24.502], [5.121, 2.65, 22.682], [6.873, 5.415, 24.445], [5.122, 4.121, 24.073], [1.718, 5.342, 20.43], [4.833, 9.397, 14.855], [10.374, 5.415, 24.45], [3.372, 5.417, 24.447], [3.372, 8.226, 24.5], [8.633, 0.118, 22.49], [1.624, 5.369, 22.49], [10.374, 0.164, 24.447], [3.395, 8.051, 15.1], [10.268, 1.326, 20.771], [8.622, 2.647, 22.687], [3.38, 6.626, 20.894], [10.494, 6.618, 20.844], [6.899, 6.183, 16.92], [1.621, 7.897, 22.689], [3.413, 4.005, 17.215], [0.022, 7.865, 19.009], [3.37, 6.786, 22.975], [6.869, 6.786, 22.976], [1.622, 9.371, 24.075], [5.456, 3.916, 19.129], [5.191, 1.158, 18.767], [0.165, 4.209, 19.928], [5.126, 0.123, 22.489], [10.374, 2.974, 24.497], [8.622, 9.37, 24.075], [6.87, 2.976, 24.499], [1.624, 2.647, 22.686], [1.624, 4.12, 24.074], [8.82, 5.304, 20.328], [3.374, 2.975, 24.499], [8.246, 3.674, 19.367], [4.947, 5.374, 20.401], [6.871, 1.537, 22.974], [10.29, 9.28, 20.542], [3.012, 9.005, 16.754], [8.625, 4.121, 24.074], [3.348, 7.884, 18.307], [6.886, 1.344, 20.81], [5.284, 10.442, 20.362], [10.373, 1.534, 22.973], [5.123, 5.371, 22.488], [3.222, 4.041, 20.361], [2.168, 5.906, 14.496], [7.676, 6.087, 14.868], [9.352, 1.726, 16.411], [1.795, 5.375, 16.613], [6.78, 9.174, 16.852], [1.791, 6.369, 18.696], [8.342, 1.048, 18.599], [9.792, 6.967, 14.63], [3.442, 2.488, 18.817], [0.501, 7.472, 16.901], [3.851, 4.813, 13.508], [1.861, 8.945, 19.265], [8.742, 4.04, 15.438], [6.906, 2.752, 14.641], [0.76, 6.65, 12.835], [1.428, 8.418, 14.469], [10.155, 2.533, 18.65], [4.932, 6.414, 18.689], [0.501, 3.612, 16.71], [6.906, 7.71, 18.564]]}, "structure_after_r2SCAN": {"cell_angstrom": [10.5, 10.5, 30.0], "elements": "O O O O O Si Si O Si Si Si Si O O O O O O Si O O O Si O Si Si O Si Si O O O O O O Si O O O O Si O O O O Si Si Si O O O Si Si Si O O O O O O O Si O O O Si O O Si Si O O Hf O O O Hf Hf O O O O Hf O O Hf O O Hf O Hf O O O Hf O O O O O Hf Hf O O O O O O O Hf O O O O O O O Hf Hf Hf Hf O O O O O Hf O O Hf Hf O O Hf Hf O O Hf Hf O Hf Hf O O O Dy O Dy O O O O Dy O Dy O O La La O Dy O O Dy", "tags": "00011101110100101100001110110011101000110001010010101100001001111000111112211211212111211122221112222112222221121112112221112222221211211211122111111111111111111111", "positions_angstrom": [[0.65, 7.372, 8.951], [7.923, 1.244, 9.18], [8.606, 9.774, 6.167], [6.53, 2.978, 16.844], [2.953, 10.33, 11.215], [7.944, 6.785, 10.323], [7.054, 9.508, 6.609], [6.832, 7.056, 11.463], [7.878, 2.826, 9.524], [5.29, 7.497, 11.834], [3.577, 5.791, 7.542], [0.267, 8.097, 15.428], [9.646, 9.429, 8.474], [1.666, 3.479, 5.615], [8.998, 8.01, 10.478], [0.365, 2.667, 7.713], [0.206, 4.104, 12.157], [4.537, 6.754, 10.564], [6.63, 6.561, 7.345], [2.725, 1.775, 7.236], [2.504, 6.864, 6.942], [7.392, 6.573, 8.789], [1.038, 2.767, 12.792], [0.943, 1.503, 11.697], [5.285, 2.982, 11.364], [6.426, 0.661, 8.917], [5.287, 0.212, 9.907], [9.114, 4.289, 11.734], [10.016, 9.482, 6.906], [9.395, 3.806, 5.842], [8.888, 3.02, 10.749], [8.952, 5.568, 10.724], [5.145, 9.124, 11.873], [0.58, 0.2, 6.723], [7.3, 0.259, 15.05], [1.262, 1.297, 7.726], [8.175, 3.65, 8.155], [7.003, 2.709, 5.916], [6.38, 3.008, 10.154], [5.744, 3.626, 12.731], [0.353, 3.848, 6.566], [1.536, 0.612, 9.154], [5.041, 6.431, 7.633], [4.138, 3.989, 10.773], [3.737, 4.37, 6.796], [6.541, 9.272, 15.152], [5.783, 1.675, 6.225], [3.136, 2.977, 6.231], [8.207, 4.55, 12.993], [4.432, 2.27, 5.498], [2.512, 3.168, 13.175], [7.929, 3.869, 6.568], [3.519, 5.481, 10.465], [1.483, 0.3, 10.752], [6.676, 9.743, 8.182], [6.801, 7.912, 6.44], [5.627, 1.62, 7.859], [6.175, 0.134, 5.783], [4.638, 6.943, 13.205], [0.434, 5.36, 7.183], [0.163, 8.031, 6.49], [10.263, 8.563, 9.664], [0.593, 9.404, 10.793], [4.862, 1.481, 11.923], [7.224, 8.066, 14.361], [0.928, 6.899, 7.396], [2.892, 5.455, 8.973], [7.207, 5.324, 6.458], [4.549, 0.01, 11.297], [10.073, 2.966, 15.559], [2.51, 5.701, 11.674], [0.145, 2.422, 14.12], [8.638, 10.335, 16.71], [1.822, 0.02, 22.419], [10.567, 8.126, 24.429], [7.202, 9.168, 20.3], [5.455, 4.892, 17.002], [3.57, 1.437, 22.903], [9.959, 9.458, 15.614], [9.185, 9.093, 18.318], [7.071, 0.067, 24.374], [1.723, 1.324, 18.722], [10.568, 6.686, 22.906], [9.078, 6.528, 18.807], [5.689, 4.72, 15.002], [6.961, 2.368, 18.696], [5.318, 7.8, 22.616], [4.939, 8.854, 19.162], [8.808, 10.312, 20.255], [3.974, 6.547, 16.43], [5.319, 9.273, 24.004], [8.83, 5.272, 22.42], [3.569, 0.068, 24.375], [8.816, 7.798, 22.618], [1.654, 0.039, 20.269], [3.57, 0.845, 20.711], [7.072, 6.082, 20.656], [7.065, 8.126, 24.432], [5.319, 2.552, 22.612], [7.07, 5.316, 24.375], [5.319, 4.023, 24.003], [1.907, 5.264, 20.364], [4.971, 9.327, 14.807], [10.572, 5.317, 24.379], [3.569, 5.318, 24.377], [3.57, 8.128, 24.43], [8.83, 0.02, 22.42], [1.821, 5.27, 22.42], [10.571, 0.066, 24.377], [3.524, 7.985, 15.066], [10.457, 1.251, 20.696], [8.819, 2.549, 22.617], [3.569, 6.548, 20.823], [10.688, 6.536, 20.777], [7.066, 6.109, 16.86], [1.818, 7.798, 22.619], [3.567, 3.954, 17.175], [0.197, 7.807, 18.952], [3.568, 6.688, 22.904], [7.067, 6.687, 22.906], [1.819, 9.273, 24.005], [5.64, 3.826, 19.085], [5.384, 1.078, 18.694], [0.363, 4.145, 19.814], [5.324, 0.024, 22.419], [10.571, 2.876, 24.427], [8.82, 9.272, 24.005], [7.067, 2.877, 24.428], [1.822, 2.549, 22.615], [1.822, 4.022, 24.004], [9.017, 5.225, 20.25], [3.571, 2.876, 24.429], [8.433, 3.6, 19.296], [5.135, 5.299, 20.335], [7.068, 1.439, 22.904], [10.476, 9.204, 20.481], [3.164, 8.929, 16.718], [8.822, 4.022, 24.004], [3.538, 7.81, 18.262], [7.074, 1.268, 20.737], [5.476, 10.368, 20.29], [10.57, 1.436, 22.903], [5.32, 5.273, 22.418], [3.406, 3.964, 20.29], [2.287, 5.891, 14.5], [7.8, 6.051, 14.806], [9.476, 1.678, 16.35], [1.94, 5.314, 16.594], [6.94, 9.088, 16.783], [1.979, 6.309, 18.635], [8.527, 0.984, 18.536], [9.916, 6.938, 14.62], [3.633, 2.413, 18.749], [0.675, 7.44, 16.854], [3.947, 4.779, 13.526], [2.053, 8.868, 19.22], [8.854, 3.991, 15.372], [7.014, 2.702, 14.568], [0.845, 6.636, 12.807], [1.561, 8.386, 14.415], [10.341, 2.449, 18.576], [5.122, 6.338, 18.631], [0.637, 3.554, 16.639], [7.092, 7.636, 18.518]]}, "notes_on_the_results": {"known_limit": "Where our DFT code holds a lanthanide's 4f shell in the core, it uses pslibrary's PAW files with an added f projector. That projector was set by agreement with VASP, so a repeat in VASP isn't wholly independent. "}, "run_times": ["melt and quench of 2 cells with the learned potential PET-MAD, 64 runs (164 atoms): 2,496 to 7,906 s each on 4 vCPUs (AMD EPYC, Intel Xeon).", "r²SCAN relaxation in our DFT code, 128 runs (164 atoms): 144 to 1,318 s each on 16 vCPUs (AMD EPYC, Intel Xeon).", "HSE06 single point in our DFT code, 4 runs (164 atoms): 440 to 667 s each on 16 vCPUs (AMD EPYC)."]}